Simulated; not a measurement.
{"formula": "CaGa2GeO6", "space_group": "C2/c", "property": "electric field gradients and quadrupole couplings", "method": {"name": "r²SCAN", "program": "dft", "known_error": "In our tests on 74 crystals, 83 quadrupole couplings of various elements lay typically 10% from the measured ones, and within 25% four times in five, though small ones can be far off."}, "notes": ["The gradients are for atoms at rest. Vzz is the tensor's principal value of largest size. A coupling is the size of eQVzz/h, for the isotope's tabulated quadrupole moment Q (Stone, IAEA, INDC(NDS)-0833, 2021). A site's number counts its element's sites in the structure's order.", "The remaining notes are on the crystal's structure and ground state.", "The gap in r²SCAN is typically 20 to 30% too narrow, by our tests."], "structure": {"cell": {"a": 8.932, "b": 10.875, "c": 5.921, "beta": 115.54}, "sites": [["Ca", "4e", 0, 0.1043, 0.25], ["Ga", "8f", 0.132, 0.4216, 0.1642], ["Ge", "4e", 0, 0.8087, 0.25], ["O", "8f", 0.0987, 0.2581, 0.0459], ["O", "8f", 0.1221, 0.4402, 0.4727], ["O", "8f", 0.1279, 0.084, 0.6896]], "relaxed_in": "r²SCAN", "starting_structure": "a calculated one from the Alexandria database"}, "values": {"sites": {"Ca": {"Vzz_1e21_V_per_m2": 4.0, "asymmetry": 0.77, "isotope": "43Ca", "quadrupole_coupling_size_MHz": 3.94, "highest_NQR_line_MHz": 0.791}, "Ga": {"Vzz_1e21_V_per_m2": -2.45, "asymmetry": 0.32, "Vzz_axis": "at 26° to its shortest bond (to O)", "isotope": "69Ga", "quadrupole_coupling_size_MHz": 10.1, "highest_NQR_line_MHz": 5.15}, "Ge": {"Vzz_1e21_V_per_m2": -6.27, "asymmetry": 0.39, "isotope": "73Ge", "quadrupole_coupling_size_MHz": 29.7, "highest_NQR_line_MHz": 4.89}, "O1": {"Vzz_1e21_V_per_m2": 11.0, "asymmetry": 0.72, "isotope": "17O", "quadrupole_coupling_size_MHz": 6.8, "highest_NQR_line_MHz": 1.88}, "O2": {"Vzz_1e21_V_per_m2": 6.4, "asymmetry": 0.48, "isotope": "17O", "quadrupole_coupling_size_MHz": 3.96, "highest_NQR_line_MHz": 1.14}, "O3": {"Vzz_1e21_V_per_m2": 8.18, "asymmetry": 0.59, "isotope": "17O", "quadrupole_coupling_size_MHz": 5.06, "highest_NQR_line_MHz": 1.43}}}, "ground_state": {"method": "r²SCAN", "program": "dft", "energy_above_hull_meV_per_atom": 91, "magnetic_order": "none"}, "notes_on_the_results": {"notes": ["By Löwdin's projections, Ga's p orbital along the axis of Vzz holds 0.42 electrons, and the two across it 0.42 each on average. These counts move charge from anions to cations, so they compare only between sites with like neighbours, and to about 0.03 electron. In our tests an imbalance of under 0.2 electron followed the gradient poorly."]}, "run_times": {"this_property": ["r²SCAN single point with electric field gradients (20 atoms, 175 k-points): 9 s on 16 vCPUs (AMD EPYC).", "r²SCAN single point (20 atoms, 175 k-points): 12 s on 16 vCPUs (AMD EPYC).", "Together these used 5.6 vCPU-minutes."]}}